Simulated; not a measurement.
{"formula": "NaCaBiF6", "space_group": "P3", "property": "relaxed structure and formation energy", "method": {"name": "r²SCAN", "program": "dft", "known_error": "On oxides and halides in our tests, it missed measured formation enthalpies by 0.07 eV per atom and volumes by 1% on average. Its competing phases and elements may have used any of our builds. Put on one zero, their energies agreed within 0.13 meV per atom in nine of ten, but about one magnetic run in fifty ended in another state."}, "notes": ["A learned potential took the relaxation's first steps, and DFT finished it. No distortion of lower symmetry was looked for, except any that an order of spins or orbitals brings, so the crystal may be unstable against one.", "The values with spin–orbit coupling rest on a further run, with no atom moved. All the others leave it out. In our tests on four compounds of Pb, formation energies lay 0.12 eV per atom below measured enthalpies on average without the coupling, and 0.03 below with it.", "The hull is built from a list of measured and predicted phases of these elements, in the same method. Most of those were relaxed by a learned potential and then loosely by DFT, which in a few left the potential's cell as it was.", "Without spin–orbit coupling, which lowers free atoms of Tl, Pb, Bi and Po, the cohesive energy is too high.", "A label such as F1 counts that element's sites, in the structure's order.", "The formation energy is relative to bcc Na, fcc Ca, rhombohedral Bi and F₂ molecules.", "Our list of phases has no other structure of this formula, so none was compared.", "Without spin–orbit coupling, the gap in r²SCAN of a compound of Pb, Bi or Po can be far wider than the real one, as it is in PbTe and Bi₂Te₃.", "With spin–orbit coupling a gap in r²SCAN is usually too narrow, so it needn't be nearer the real one than the gap without."], "values": {"formation_energy_eV_per_atom": -3.261, "energy_above_hull_meV_per_atom": 0, "cohesive_energy_eV_per_atom": 4.45, "band_gap_eV": 5.59, "gap_is_direct": false, "least_direct_gap_eV": 6.01, "density_g_per_cm3": 5.56, "volume_Å3_per_atom": 12.8, "magnetic_order": "none", "formation_energy_with_spin_orbit_eV_per_atom": -3.191, "band_gap_with_spin_orbit_eV": 4.45, "least_direct_gap_with_spin_orbit_eV": 4.83, "dimensions_of_bonding": 3, "is_polar": true, "nearest_neighbours_Å": {"Na–F": 2.31, "Bi–F": 2.36, "Ca–F": 2.37}, "neighbours": {"Na": "6 F (3 at 2.31 and 3 at 2.32 Å)", "Ca": "9 F (3 at 2.37, 3 at 2.42 and 3 at 2.45 Å) [CaF₉ tricapped trigonal prism]", "Bi": "9 F (3 at 2.36, 3 at 2.40 and 3 at 2.46 Å) [BiF₉ tricapped trigonal prism]", "F1": "1 Na at 2.32 Å, 1 Bi at 2.36 Å and 2 Ca at 2.42 and 2.45 Å", "F2": "1 Na at 2.31 Å, 1 Ca at 2.37 Å and 2 Bi at 2.40 and 2.46 Å"}, "shortest_distances_of_other_pairs_Å": {"Na–Ca": 3.6, "Na–Bi": 3.62, "Na–Na": 3.66, "Ca–Ca": 3.66, "Bi–Bi": 3.66, "Ca–Bi": 3.9}, "lowest_mixture_of_other_formulas": [{"formula": "NaBiF4", "space_group": "P3", "share_of_atoms": 0.667, "formation_energy_eV_per_atom": -2.763, "structure_is_from": "our own calculations"}, {"formula": "CaF2", "space_group": "Fm-3m", "share_of_atoms": 0.333, "formation_energy_eV_per_atom": -4.245, "structure_is_from": "the Materials Project"}], "energy_above_that_mixture_meV_per_atom": -4}, "structure": {"cell": {"a": 6.03, "c": 3.659}, "sites": [["Na", "1a", 0, 0, 0], ["Ca", "1b", "1/3", "2/3", 0.2523], ["Bi", "1c", "2/3", "1/3", 0.7309], ["F", "3d", 0.0817, 0.6942, 0.7483], ["F", "3d", 0.3884, 0.084, 0.2428]], "relaxed_in": "r²SCAN", "before_relaxation": {"source": "a calculated one, made by putting other elements into a structure from the Materials Project or the Crystallography Open Database and relaxing it with the learned potential PET-OMat", "space_group": "P3", "cell": {"a": 6.103, "c": 3.72}, "sites": [["Na", "1a", 0, 0, 0], ["Ca", "1b", "1/3", "2/3", 0.2579], ["Bi", "1c", "2/3", "1/3", 0.7351], ["F", "3d", 0.0789, 0.691, 0.7536], ["F", "3d", 0.3897, 0.0847, 0.2487]]}}, "notes_on_the_results": {"notes": ["Through its 6 F, Na shares edges with 3 Ca and 3 Bi, and corners with 3 Ca and 3 Bi. Through its 9 F, Ca shares faces with 2 Ca, edges with 3 Na and 6 Bi, and corners with 3 Na. Through its 9 F, Bi shares faces with 2 Bi, edges with 3 Na and 6 Ca, and corners with 3 Na.", "The relaxed crystal is itself among the listed phases, one built by analogy with a form of NaCaLaF₆.", "No moments survive from a start with parallel spins.", "The band gap is indirect, from A to M. The least direct gap lies at M."]}, "run_times": {"relaxation_and_ground_state": ["r²SCAN single point, 3 runs (9 atoms): from 4 s (72 k-points) to 16 s (112 k-points, spin-polarised) on 4 vCPUs, summing to 35 s.", "r²SCAN relaxation (9 atoms, 112 k-points, 4 steps): 10 s on 4 vCPUs (Intel Xeon 6975P-C).", "r²SCAN single point with band energies, 3 runs (9 atoms, 112 k-points): from 5 s (bands at 9 k-points) to 10 s (bands at 121 k-points) on 4 vCPUs, summing to 23 s.", "r²SCAN+SOC single point with band energies, 2 runs (9 atoms, 72 k-points): 12 s (with a search for the band edges over many further k-points) and 15 s (bands at 10 k-points) on 4 vCPUs (Intel Xeon).", "Together these used 6.3 vCPU-minutes."]}}